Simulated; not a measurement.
{"conductor": "Mo (bcc)", "boundary": "Σ49 (853)[-111] symmetric tilt boundary", "disorientation_deg": 43.6, "series": ["The resistance of grain boundaries in Mo (bcc): symmetric tilt about [-111]", "The resistance of the Σ49 (853)[-111] symmetric tilt boundary in cubic conductors"], "method": "Landauer transmission at zero bias between two semi-infinite perfect crystals, from plane-wave PAW DFT in our DFT code, in r²SCAN, PBEsol and LAK (the meta-GGA of Lebeda, Aschebrock and Kümmel), all on one structure. The junction's potential comes from a slab of 158 atoms, with about 15 Å or more of each crystal, k-points that span 38 Å or more, a Gaussian smearing of 0.1 eV and no search for lower electronic states. The program then solved that slab again with Fermi–Dirac occupations at 300 K, on k-points that it chose for an error of 1% in the resistance (134 inequivalent ones in r²SCAN, where the table of runs counts the first run's). Each crystal's potential comes from a bulk run of its own. The plane waves fade out smoothly around 450 eV in r²SCAN, 300 eV in PBEsol and 570 eV in LAK. The conductance per area, G, is averaged over the electrons' energies at 300 K, with the atoms at rest, and is summed over 612 inequivalent k-points in r²SCAN, which the program refined. With G₁ and G₂ the perfect crystals' ballistic conductances, the specific resistance is 1/G − (1/G₁ + 1/G₂)/2, a formula that takes the arriving electrons' directions to be randomised. 1 fΩ m² is 10⁻¹⁵ Ω m².", "structure_found_by": "The clean boundary is flat, ordered and at 0 K. 698 trials on interatomic potentials, ranked by the learned potential PET-MAD, proposed its forms. r²SCAN relaxed the best in a periodic bicrystal, whose boundaries are about 15 Å apart, and this is the lowest that ended soundly, or the simplest that ties with it. It was then set between two perfect crystals at r²SCAN's lattice, which were held at the offset of that bicrystal's grains, and r²SCAN relaxed the 21 Å between them again, in a slab with about 7 Å or more of each.", "tests": "On 15 ordered grain boundaries in 11 conductors, 25 Å of each crystal in the slab changed the resistance by at most 0.5%. Relaxing a region about 10 Å thicker around each of those boundaries changed its resistance by at most 2%. As a second code, SIESTA with TBtrans repeated 200 of our smaller ordered boundaries in PBEsol, on the same structures and by the same formula. Of those, 95 had a guest, and 183 were drawn at random. It gave no result on 2 more. Our DFT code's whole resistance differed from SIESTA's by a median 1.3%, and by at most 20%.", "lab_check": "This method missed its lab check. As a share of what measured polycrystals show for each boundary crossed, which is itself uncertain by up to twofold, the median resistance of clean coincidence boundaries was about 90% in Al, 20% in Cu and 20% in Ni. Against less certain measurements it was about 50% in Au and 80% in Mo. Aluminium's coherent twin resisted 9 times as much as in its one measurement, in each of two programs. Earlier studies by this method missed too, as real boundaries in bulk metals resisted more than the calculated ones.", "doubts": ["Some of these results are doubtful; see the notes after them."], "results": {"r²SCAN": {"specific_resistance_fOhm_m2": 0.832, "conductance_per_fOhm_m2": 0.5988, "perfect_crystal's_ballistic_conductance_per_fOhm_m2": 1.19, "percent_of_channels_reflected": 49.8, "program's_estimate_of_the_k_sum's_error_in_the_conductance_percent": 0.8}, "PBEsol": {"specific_resistance_fOhm_m2": 0.804, "conductance_per_fOhm_m2": 0.6197, "perfect_crystal's_ballistic_conductance_per_fOhm_m2": 1.24, "percent_of_channels_reflected": 49.8, "program's_estimate_of_the_k_sum's_error_in_the_conductance_percent": 0.9}, "LAK": {"specific_resistance_fOhm_m2": 0.868, "conductance_per_fOhm_m2": 0.5745, "perfect_crystal's_ballistic_conductance_per_fOhm_m2": 1.15, "percent_of_channels_reflected": 49.9, "program's_estimate_of_the_k_sum's_error_in_the_conductance_percent": 0.8}}, "range_across_methods_as_percent_of_their_mean": 7.7, "resistivity_that_one_such_boundary_across_a_line_every_10_nm_would_add_uOhm_cm": {"r²SCAN": 8.32, "PBEsol": 8.04, "LAK": 8.68}, "copper_calculated_likewise": {"boundary": "Σ5 (210)[001] symmetric tilt boundary", "specific_resistance_fOhm_m2": {"r²SCAN": 0.142, "PBEsol": 0.14, "LAK": 0.146}, "this_boundary's_over_that": {"r²SCAN": 5.9, "PBEsol": 5.7, "LAK": 5.9}}, "the_boundary": {"about": "In r²SCAN, for the clean boundary in the periodic bicrystal. A bond joins atoms within 3.8 Å. An atom is disturbed if its neighbours lie, as a root mean square, over a tenth of the shortest bond from their places in either grain.", "lattice_constants_A": [3.151, 3.151, 3.151], "energy_J_m2": 1.956, "excess_volume_A3_per_A2": 0.23, "repeat's_area_A2": 49.1, "the_boundary's_plane_is": "a glide plane", "disturbed_atoms_per_nm2": 24.4, "net_bonds_missing_per_nm2": 8.1, "shortest_distances_A": {"bicrystal": {"Mo–Mo": 2.45}, "bulk": {"Mo–Mo": 2.73}}}, "its_electrons": {"method": "r²SCAN", "percent_reflected_at_0.15_eV_below_the_Fermi_level_at_it_and_0.15_eV_above": [48, 50, 51], "least_and_most_Bader_charge_e": {"between_the_crystals": {"Mo": [-0.12, 0.05]}, "in_the_lower_crystal": {"Mo": 0.0}}}, "structure": {"repeat_in_the_plane_A": [[2.7287, 0.0, 0.0], [0.9096, 18.0082, 0.0]], "lower_crystal": {"fills_the_heights_below_A": 4.57, "vectors_A": [[2.7287, 0.0, 0.0], [0.9096, 18.0082, 0.0], [-0.9096, 6.799, 0.3183]], "atoms_A": [["Mo", 1.137, 10.107, 7.276]]}, "atoms_between_A": [["Mo", 2.956, 9.736, 4.739], ["Mo", 2.05, 16.54, 5.046], ["Mo", 2.954, 5.328, 5.358], ["Mo", 2.043, 12.121, 5.675], ["Mo", 0.222, 0.917, 6.003], ["Mo", 2.041, 7.712, 6.318], ["Mo", 1.127, 14.515, 6.632], ["Mo", 2.045, 3.301, 6.947], ["Mo", 1.118, 10.099, 7.284], ["Mo", 2.943, 16.913, 7.592], ["Mo", 1.144, 5.697, 7.904], ["Mo", 2.947, 12.48, 8.209], ["Mo", 1.124, 1.284, 8.566], ["Mo", 2.953, 8.099, 8.876], ["Mo", 2.023, 14.894, 9.163], ["Mo", 0.25, 3.659, 9.481], ["Mo", 2.026, 10.46, 9.859], ["Mo", 1.12, 17.293, 10.156], ["Mo", 2.069, 6.082, 10.428], ["Mo", 1.112, 12.84, 10.715], ["Mo", 2.047, 1.637, 11.174], ["Mo", 1.136, 8.486, 11.461], ["Mo", 2.923, 15.275, 11.674], ["Mo", 1.194, 4.005, 11.942], ["Mo", 2.956, 10.787, 12.491], ["Mo", 2.003, 17.647, 12.765], ["Mo", 2.975, 6.484, 12.925], ["Mo", 1.923, 13.166, 13.119], ["Mo", 0.293, 1.936, 13.846], ["Mo", 1.107, 15.599, 14.158], ["Mo", 2.16, 8.855, 14.163], ["Mo", 2.209, 4.393, 14.294], ["Mo", 2.664, 13.397, 15.446], ["Mo", 2.615, 17.859, 15.576], ["Mo", 0.652, 6.595, 15.581], ["Mo", 0.748, 10.94, 15.893], ["Mo", 1.468, 4.162, 16.621], ["Mo", 3.429, 15.488, 16.814], ["Mo", 1.548, 8.643, 16.975], ["Mo", 2.502, 1.783, 17.248], ["Mo", 1.649, 13.009, 17.797], ["Mo", 2.468, 6.271, 18.066], ["Mo", 1.591, 17.491, 18.279], ["Mo", 2.502, 10.641, 18.565], ["Mo", 0.658, 3.836, 19.024], ["Mo", 2.524, 15.086, 19.312], ["Mo", 0.665, 8.289, 19.583], ["Mo", 1.572, 1.455, 19.881], ["Mo", 0.705, 12.663, 20.259], ["Mo", 1.568, 5.89, 20.576], ["Mo", 3.408, 17.103, 20.863], ["Mo", 1.579, 10.288, 21.174], ["Mo", 2.492, 3.476, 21.53], ["Mo", 1.599, 14.701, 21.835], ["Mo", 2.488, 7.909, 22.148], ["Mo", 0.663, 1.095, 22.455], ["Mo", 2.5, 12.305, 22.792], ["Mo", 0.672, 5.511, 23.107], ["Mo", 2.496, 16.716, 23.421], ["Mo", 0.677, 9.921, 23.737], ["Mo", 1.588, 3.117, 24.065], ["Mo", 3.408, 14.332, 24.381], ["Mo", 1.595, 7.536, 24.694], ["Mo", 2.501, 0.732, 25.001]], "upper_crystal": {"fills_the_heights_above_A": 25.169, "vectors_A": [[-2.7287, 0.0, 0.0], [-0.9096, -18.0082, 0.0], [0.9096, -6.799, 0.3183]], "atoms_A": [["Mo", 2.501, 7.902, 22.145]]}}, "notes_on_the_results": {"doubts": ["In the transmission's longer slab r²SCAN leaves a force of 0.11 eV/Å on a relaxed atom."]}, "run_times": ["r²SCAN relaxation between two leads, in our DFT code (108 atoms): 18 s on one H200.", "r²SCAN transmission in our DFT code (158 atoms): 516 s on one H200.", "PBEsol transmission in our DFT code (158 atoms): 325 s on one H200.", "LAK transmission in our DFT code (158 atoms): 659 s on one H200."]}